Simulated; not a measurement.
{"formula": "Sr2CuO3", "space_group": "Immm", "property": "barrier to an ion's migration", "of": {"ion": "O", "charge": -2, "mechanism": "vacancy", "path": "the easiest"}, "method": {"name": "r²SCAN in a supercell, on paths from nudged elastic bands in the learned potential PET-OMat", "program": "The DFT code, with UPET 0.3.1 and ASE 3.30 for the paths", "known_error": "For doubly charged ions in magnets we have compared only two barriers with measurements, and r²SCAN+U was within the measured range for Co in CoO, and 0.4 eV above it for Ni in NiO, where half of that came from a saddle that ended in a higher electronic state."}, "notes": ["Those differ slightly, which adds to the error of any difference between the runs, and can by itself fail a check.", "The barrier is the least energy, above the lowest form of one isolated vacancy, at which the hops that were found join into an endless path. The energy to make the vacancy, its binding to other defects, and zero-point motion are left out.", "The supercell has 96 atoms and repeats every 10.5 Å, with the crystal's lattice held. The vacancy is made by removing O²⁻, against a uniform background charge, so no polaron goes with it.", "The potential's own values and the size corrections come from structures that the learned potential PET-OMat relaxed and DFT didn't. The potential was trained on PBE, and has no notion of charge.", "Each energy has its own size correction, for the strain between the defect and its periodic copies, which the potential finds in a cell of 288 atoms.", "The limiting hop is that of DFT's path, and needn't be the one that sets the potential's own barrier.", "An element's sites are numbered in the order in which the structure lists them.", "Fixed settings of the search for hops, unless a run says otherwise: BFGS relaxes the defect's forms to 0.015 eV/Å or for 150 steps, whichever comes first. A band starts with 5 to 9 images between its ends, and has springs of 1 eV/Å² and the improved tangent. FIRE moves it to 0.3 eV/Å or for 25 steps, and then, with its top image climbing and looser limits for the others, to 0.04 eV/Å or for 80 steps. A band that passes a resting place is split there. A top image that hasn't settled is then moved on its own, by BFGS. A hop is given up if its ends relax to other places, if over 0.12 eV/Å is left on its top image, or if an atom jumps over 2.2 Å between images. In a larger cell BFGS relaxes each form and saddle to 0.01 eV/Å or for 110 steps, with a saddle kept from moving along its band. Any band still running 120 minutes into the search is stopped, and so is any relaxation at 180 minutes.", "Fixed settings of DFT's correction of a hop: it takes up to 10 quasi-Newton steps, which start from the potential's force constants and move no atom over 0.2 Å. They end once the next is predicted to change the energy by under 0.02 eV, or 0.06 after the last that is allowed, and that change is added. A saddle whose first forces reach 0.15 eV/Å (rms) is also tested by a step off it, if any step is left.", "The remaining notes are on the crystal's structure and ground state.", "r²SCAN can choose the wrong magnetic order, or give one to a crystal that really has none."], "caution": "Some of these results are doubtful; see the notes after them.", "structure": {"cell": {"a": 3.51, "b": 3.915, "c": 12.64}, "sites": [["Sr", "4i", 0, 0, 0.3528], ["Cu", "2a", 0, 0, 0], ["O", "2d", 0.5, 0, 0.5], ["O", "4i", 0, 0, 0.1544]], "relaxed_in": "r²SCAN", "starting_structure": "a measured one from the Crystallography Open Database"}, "values": {"barrier_eV": 1.59, "path_crosses_the_crystal": "along b", "hops_calculated_in_DFT": [{"between": "O1 and O2", "length_Å": 2.76, "direction": "in the bc plane", "saddle_above_the_lowest_form_eV": 1.59}, {"between": "O1 and O1", "length_Å": 3.51, "direction": "along a", "saddle_above_the_lowest_form_eV": 1.8}], "energy_above_the_lowest_form_eV": {"O1": 0.0, "O2": 1.25}, "neighbours_of_the_moving_ion": {"at_the_limiting_saddle": "1 Cu at 1.75 Å and 2 Sr at 2.35 Å", "nearest_other_atom_there": "Cu at 2.88 Å", "nearest_Cu_there_had_they_not_moved": "1.52 Å", "nearest_Cu_when_it_is_on_its_lattice_site": "1 at 1.95 Å"}, "size_correction_in_the_barrier_eV": -0.03, "by_the_learned_potential_alone": {"barrier_eV": 1.64, "energies_along_the_limiting_hop_without_size_correction_eV": [0.0, 0.21, 0.8, 1.44, 1.74, 1.45, 1.25], "limiting_hop_bows_by_Å": 0.1}}, "ground_state": {"method": "r²SCAN", "program": "dft", "energy_above_hull_meV_per_atom": 0, "magnetic_order": "antiferromagnetic"}, "notes_on_the_results": {"notes": ["As the potential relaxes it, without DFT, the vacancy is lowest at O1. It is 1.23 eV higher at O2.", "The supercell's net moment is 0.0 μB with the vacancy at rest, and 0.0 at the saddle. Each was started from one pattern of spins, and other states of the spins or orbitals, which weren't searched, could shift the barrier.", "On the potential's vacancy and saddle, r²SCAN found forces of 0.31 eV/Å (rms). Relaxing them in r²SCAN moved atoms by up to 0.12 Å. That took 2 steps for the vacancy and 2 steps for the saddle.", "By the potential alone, on structures that it relaxed and with its size corrections, joining hops into one network in the ab plane takes 0.07 eV more than its own easiest path.", "Joining hops into one network in all three directions takes 3.08 eV, by a calculation that rests partly on structures which only the potential relaxed.", "To the potential this lattice is squeezed, with a mean pressure of 2.9 GPa, which can shift its own values. PET-OMat takes no spins as input, and learned mostly from parallel ones.", "In the supercell the potential has 1.68 eV for the saddle that limits its own easiest path, and on the same structures, with no atom moved, a second potential, MACE-MPA-0, has 1.72 eV.", "The search follows a limited number of forms and hops, and can miss a lower path. Of 9 candidate hops, 8 were followed to a saddle, and 1 of those proved to be several hops in a row.", "The remaining notes are on the crystal's structure and ground state.", "Without a U, the gap in r²SCAN of a compound with moments on an open d shell can be several times too narrow."]}, "run_times": {"this_property": ["The learned potential PET-OMat, relaxations and nudged elastic bands for a vacancy's hops (95 atoms, at least 8 paths, minima and saddles relaxed again with 287 atoms): 17 min on 16 vCPUs (AMD EPYC).", "The learned potential PET-OMat, finite-difference Hessian to precondition DFT's steps, 4 runs (95 atoms): 63 to 73 s each on 4 vCPUs (AMD EPYC), summing to 4.7 min.", "r²SCAN single point, 15 runs (95 atoms, 1 k-point, spin-polarised, charged cell): 22 to 47 s each on 16 vCPUs (AMD EPYC), summing to 7.6 min.", "r²SCAN single point (95 atoms, 1 k-point, spin-polarised, charged cell): 3.7 min on 16 vCPUs (AMD EPYC).", "Together these used 7.8 vCPU-hours."]}}